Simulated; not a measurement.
{"series": "Ions by the loss of O from PO(OMe)ₙ, in the gas", "what_changes": "the number of OMe ligands, n", "about": "These values are gathered from the members' own records, and the series may have further members that aren't given here. A pair of members is compared in the methods that have both. The methods disagree on it if two put it in opposite orders, each by more than any stated margin, and it's otherwise too close to tell if one is within that margin. Signs are counted likewise. A percentage is null where the mean size is within the margin. Agreement between methods doesn't show that they're right.", "quantities": [{"quantity": "the threshold at 0 K of dissociative attachment, with the electron on what is lost, in eV", "methods_and_checks": ["A threshold is the least energy that an electron has to bring for the parts at rest, with no barrier or resonance calculated, and a negative one means that the step gives out energy. Single points in PySCF, in a triple-zeta basis with diffuse functions (quadruple zeta for CCSD(T)), on ωB97X-D3(BJ) structures, with a shared spin–orbit shift and, unless the value is vertical, zero-point energy. A member may never have been made. Each ion has the lowest form that any start reached. Other isomers weren't searched for, and may lie lower. Thresholds of attachment aren't checked against measurements."], "members": [{"member": "e⁻ + PO → P + O⁻", "ωB97M-V": 4.76, "PBE0-D3(BJ)": 4.58, "r²SCAN-D4": 4.6, "B2GP-PLYP-D3(BJ)": 4.67, "CCSD(T)": 4.6}, {"member": "e⁻ + PO(OMe) → P(OMe) + O⁻", "ωB97M-V": 5.77, "PBE0-D3(BJ)": 5.5, "r²SCAN-D4": 5.52, "B2GP-PLYP-D3(BJ)": 5.66, "CCSD(T)": 5.72}, {"member": "e⁻ + PO(OMe)2 → P(OMe)2 + O⁻", "ωB97M-V": 3.86, "PBE0-D3(BJ)": 3.96, "r²SCAN-D4": 4.09, "B2GP-PLYP-D3(BJ)": 3.97, "CCSD(T)": 3.98}], "agreement": {"margin": 0.05, "all methods": {"on_each_member's_sign": {"agree": 3, "disagree": 0}, "on_each_pair's_order": {"agree": 3, "disagree": 0}}, "PBE0-D3(BJ) against ωB97M-V": {"on_each_member's_sign": {"agree": 3, "disagree": 0}, "on_each_pair's_order": {"agree": 3, "disagree": 0}, "mean_difference": -0.117, "mean_absolute_difference_as_percent_of_the_mean_size": 3.8, "mean_absolute_difference_in_changes_between_members_as_percent_of_their_mean_size": 19.4}, "r²SCAN-D4 against ωB97M-V": {"on_each_member's_sign": {"agree": 3, "disagree": 0}, "on_each_pair's_order": {"agree": 3, "disagree": 0}, "mean_difference": -0.06, "mean_absolute_difference_as_percent_of_the_mean_size": 4.4, "mean_absolute_difference_in_changes_between_members_as_percent_of_their_mean_size": 25.1}, "B2GP-PLYP-D3(BJ) against ωB97M-V": {"on_each_member's_sign": {"agree": 3, "disagree": 0}, "on_each_pair's_order": {"agree": 3, "disagree": 0}, "mean_difference": -0.03, "mean_absolute_difference_as_percent_of_the_mean_size": 2.2, "mean_absolute_difference_in_changes_between_members_as_percent_of_their_mean_size": 11.5}, "CCSD(T) against ωB97M-V": {"on_each_member's_sign": {"agree": 3, "disagree": 0}, "on_each_pair's_order": {"agree": 3, "disagree": 0}, "mean_difference": -0.03, "mean_absolute_difference_as_percent_of_the_mean_size": 2.3, "mean_absolute_difference_in_changes_between_members_as_percent_of_their_mean_size": 14.7}}}, {"quantity": "the threshold at 0 K of dissociative ionisation, in eV", "methods_and_checks": ["A threshold is the least energy that an electron has to bring for the parts at rest, with no barrier or resonance calculated, and a negative one means that the step gives out energy. Single points in PySCF, in a triple-zeta basis with diffuse functions (quadruple zeta for CCSD(T)), on ωB97X-D3(BJ) structures, with a shared spin–orbit shift and, unless the value is vertical, zero-point energy. A member may never have been made. Each ion has the lowest form that any start reached. Other isomers weren't searched for, and may lie lower. The check that follows covers only the members that are marked as within it. On 16 measured thresholds of dissociative ionisation (of halomethanes, three hydrides and three carbonyls), ωB97M-V is off by a mean of 0.25 eV (2.1%), which passes the limit of 3% that was set beforehand, as do its trends."], "members": [{"member": "e⁻ + PO → P⁺ + O + 2 e⁻", "ωB97M-V": 16.48, "PBE0-D3(BJ)": 16.46, "r²SCAN-D4": 16.7, "B2GP-PLYP-D3(BJ)": 16.39, "CCSD(T)": 16.48}, {"member": "e⁻ + PO(OMe) → P(OMe)⁺ + O + 2 e⁻", "ωB97M-V": 15.03, "PBE0-D3(BJ)": 14.9, "r²SCAN-D4": 15.06, "B2GP-PLYP-D3(BJ)": 14.9, "CCSD(T)": 15.04}, {"member": "e⁻ + PO(OMe)2 → P(OMe)2⁺ + O + 2 e⁻", "ωB97M-V": 11.68, "PBE0-D3(BJ)": 11.9, "r²SCAN-D4": 12.13, "B2GP-PLYP-D3(BJ)": 11.75, "CCSD(T)": 11.81}], "agreement": {"margin": 0.05, "all methods": {"on_each_member's_sign": {"agree": 3, "disagree": 0}, "on_each_pair's_order": {"agree": 3, "disagree": 0}}, "PBE0-D3(BJ) against ωB97M-V": {"on_each_member's_sign": {"agree": 3, "disagree": 0}, "on_each_pair's_order": {"agree": 3, "disagree": 0}, "mean_difference": 0.0233, "mean_absolute_difference_as_percent_of_the_mean_size": 0.9, "mean_absolute_difference_in_changes_between_members_as_percent_of_their_mean_size": 7.3}, "r²SCAN-D4 against ωB97M-V": {"on_each_member's_sign": {"agree": 3, "disagree": 0}, "on_each_pair's_order": {"agree": 3, "disagree": 0}, "mean_difference": 0.233, "mean_absolute_difference_as_percent_of_the_mean_size": 1.6, "mean_absolute_difference_in_changes_between_members_as_percent_of_their_mean_size": 8.7}, "B2GP-PLYP-D3(BJ) against ωB97M-V": {"on_each_member's_sign": {"agree": 3, "disagree": 0}, "on_each_pair's_order": {"agree": 3, "disagree": 0}, "mean_difference": -0.05, "mean_absolute_difference_as_percent_of_the_mean_size": 0.7, "mean_absolute_difference_in_changes_between_members_as_percent_of_their_mean_size": 4.2}, "CCSD(T) against ωB97M-V": {"on_each_member's_sign": {"agree": 3, "disagree": 0}, "on_each_pair's_order": {"agree": 3, "disagree": 0}, "mean_difference": 0.0467, "mean_absolute_difference_as_percent_of_the_mean_size": 0.3, "mean_absolute_difference_in_changes_between_members_as_percent_of_their_mean_size": 2.7}}}, {"quantity": "the threshold at 0 K of dissociative attachment, with the electron on what remains, in eV", "methods_and_checks": ["A threshold is the least energy that an electron has to bring for the parts at rest, with no barrier or resonance calculated, and a negative one means that the step gives out energy. Single points in PySCF, in a triple-zeta basis with diffuse functions (quadruple zeta for CCSD(T)), on ωB97X-D3(BJ) structures, with a shared spin–orbit shift and, unless the value is vertical, zero-point energy. A member may never have been made. Each ion has the lowest form that any start reached. Other isomers weren't searched for, and may lie lower. Thresholds of attachment aren't checked against measurements."], "members": [{"member": "e⁻ + PO → P⁻ + O", "ωB97M-V": 5.45, "PBE0-D3(BJ)": 5.18, "r²SCAN-D4": 5.32, "B2GP-PLYP-D3(BJ)": 5.38, "CCSD(T)": 5.31}, {"member": "e⁻ + PO(OMe) → P(OMe)⁻ + O", "ωB97M-V": 6.54, "PBE0-D3(BJ)": 6.25, "r²SCAN-D4": 6.39, "B2GP-PLYP-D3(BJ)": 6.46, "CCSD(T)": 6.45}, {"member": "e⁻ + PO(OMe)2 → P(OMe)2⁻ + O", "ωB97M-V": 4.74, "PBE0-D3(BJ)": 4.84, "r²SCAN-D4": 5.11, "B2GP-PLYP-D3(BJ)": 4.86, "CCSD(T)": 4.77}], "agreement": {"margin": 0.05, "all methods": {"on_each_member's_sign": {"agree": 3, "disagree": 0}, "on_each_pair's_order": {"agree": 3, "disagree": 0}}, "PBE0-D3(BJ) against ωB97M-V": {"on_each_member's_sign": {"agree": 3, "disagree": 0}, "on_each_pair's_order": {"agree": 3, "disagree": 0}, "mean_difference": -0.153, "mean_absolute_difference_as_percent_of_the_mean_size": 3.9, "mean_absolute_difference_in_changes_between_members_as_percent_of_their_mean_size": 21.7}, "r²SCAN-D4 against ωB97M-V": {"on_each_member's_sign": {"agree": 3, "disagree": 0}, "on_each_pair's_order": {"agree": 3, "disagree": 0}, "mean_difference": 0.03, "mean_absolute_difference_as_percent_of_the_mean_size": 3.9, "mean_absolute_difference_in_changes_between_members_as_percent_of_their_mean_size": 28.9}, "B2GP-PLYP-D3(BJ) against ωB97M-V": {"on_each_member's_sign": {"agree": 3, "disagree": 0}, "on_each_pair's_order": {"agree": 3, "disagree": 0}, "mean_difference": -0.01, "mean_absolute_difference_as_percent_of_the_mean_size": 1.6, "mean_absolute_difference_in_changes_between_members_as_percent_of_their_mean_size": 11.1}, "CCSD(T) against ωB97M-V": {"on_each_member's_sign": {"agree": 3, "disagree": 0}, "on_each_pair's_order": {"agree": 3, "disagree": 0}, "mean_difference": -0.0667, "mean_absolute_difference_as_percent_of_the_mean_size": 1.6, "mean_absolute_difference_in_changes_between_members_as_percent_of_their_mean_size": 9.4}}}]}